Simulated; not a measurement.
{"formula": "NaPd3Sn2", "space_group": "P6mm", "property": "optical response and colour of a metal", "method": {"name": "r²SCAN", "program": "dft", "known_error": "In our tests on 21 metals, its reflectance near 633 nm missed the measured one by 4 percentage points in the median, but by 19 to 28 in copper, TiN and AuAl₂, and in an earlier test by 38 in VN."}, "notes": ["The spectrum is that of independent particles, without local fields or spin–orbit coupling. The free electrons' damping isn't calculated, but taken as 0.1 eV. The transitions between bands are smeared by 0.1 eV, and their lifetimes, which would smooth peaks and dips, are left out.", "A reflectance is a flat surface's at normal incidence, and the colour is that of its mirror reflection in daylight. They and ε are means over polarisations. The film is free-standing and has that mean ε, and the sunlight is AM1.5G. The sphere is far smaller than the wavelength, and a value for a range is a mean over photon energy.", "The lowest plasmon is taken as the first energy at which ε₁ rises through zero with an ε₂ under 2, or under 5 if that zero is sharp. The strongest peak of energy loss can lie far higher. Over 8 eV ε₁ often grazes zero, so the plasmon can be many eV wide, and another zero could have counted. Its energy hasn't been tested against measurement."], "caution": "The crystal's structure or ground state is in some doubt; see the notes after the results.", "values": {"unscreened_plasma_energy_of_free_electrons_eV": 4.55, "least_unscreened_plasma_energy_over_polarisations_eV": 3.22, "polarisation_of_plasmon_and_onset": "along c", "lowest_plasmon_eV": 12.08, "interband_onset_eV": null, "reflectance_percent": {"450 nm": 52, "550 nm": 54, "633 nm": 56, "650 nm": 58}, "permittivity_at_633_nm": {"ε1": -7.6, "ε2": 14}, "interband_ε2": {"0.5 eV": 24, "0.75 eV": 24, "1 eV": 28, "1.25 eV": 31, "1.5 eV": 24, "2 eV": 13, "3 eV": 7.5, "5 eV": 6.0}, "plasmonic_quality_−ε1/ε2_at_633_nm": 0.54, "colour_CIELAB": {"L*": 78, "a*": 1, "b*": 3, "C*": 3}, "sunlight_absorbed_by_an_opaque_piece_percent": 42, "daylight_through_a_10_nm_film_percent": 34, "width_of_hyperbolic_range_eV": 0.0, "absorption_of_a_small_sphere_in_water_um2_per_um3": {"400 to 700 nm": 23, "700 to 1350 nm": 5.2}, "mean_interband_ε2_from_800_to_2500_nm": 27}, "structure": {"cell": {"a": 5.753, "c": 4.272}, "sites": [["Na", "1a", 0, 0, 0], ["Pd", "3c", 0.5, 0, 0.2193], ["Sn", "2b", "1/3", "2/3", 0.7181]], "relaxed_in": "r²SCAN", "starting_structure": "a calculated one from the Materials Project"}, "ground_state": {"method": "r²SCAN", "program": "dft", "energy_above_hull_meV_per_atom": 0, "magnetic_order": "none"}, "notes_on_the_results": {"notes": ["The free electrons' plasma energy is 4.55 eV (3.2 across c and 6.4 along c). The plasmon is given for light polarised along c, where the crystal conducts best. With the transitions between bands, the lowest plasmon lies at 12.08 eV, where that polarisation's ε₁ rises through zero and ε₂, with the free electrons' part, is 1.3.", "Up to 8 eV, the mean ε₂ of the transitions between bands has a local peak of 31 at 1.2 eV. For light polarised along c, the ε₂ of the transitions between bands is already over 1 at 0.3 eV, the lowest energy that is looked at, so no onset is given. A clear window, in which it stays under 1 just above the plasmon, is looked for only where the plasmon lies under 5 eV.", "At 633 nm, by axis, ε is −1.6 + 11i across c and −20 + 21i along c. Depending on the polarisation, it reflects 47% across c and 75% along c, a contrast of 28 points.", "The absorption of a small sphere of it in water has no strong, clear peak between 0.5 and 5 eV, but rises to 63 μm² per μm³ by 5 eV. The sphere's plasmon needs ε₁ near −3.5 and a small ε₂.", "From 3.57 eV to 5.31 eV, ε₁ is negative for one polarisation and positive for another, and that is the widest of several such stretches. But to count as hyperbolic it has to be larger in size than ε₂ in both, and no such range is 0.05 eV wide. Within that stretch it comes nearest at 4.80 eV, where ε is 1.5 + 5.5i across c and −1.5 + 5.8i along c.", "The remaining notes are on the crystal's structure and ground state.", "Learned potentials relaxed some other structures of this formula and put them higher, and DFT didn't calculate them, so one may still be lower."]}, "run_times": {"this_property": ["r²SCAN single point with independent-particle optics (6 atoms, 640 k-points, 98 bands, k·p interpolation between the k-points): 2.4 min on 4 vCPUs (Intel Xeon)."]}}